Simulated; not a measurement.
{"material": "HfRh₃ on GaN(000-1)", "family": "contacts to nitride semiconductors", "design": {"semiconductor": "GaN", "face": "(000-1)", "contact": "HfRh3"}, "name": "HfRh₃ on GaN(000-1)", "semiconductor": "GaN", "semiconductor_face": "(000-1)", "contact": "HfRh3", "contact_structure": "relaxed from COD 1537856", "contact_space_group": "Pm-3m", "spin": "none, so any magnetic order is left out", "terminating_element": null, "segregated_element": null, "method": "Periodic cells of alternating semiconductor and contact, each with two interfaces and its own orientation of the contact, which takes the strain. The learned potential PET-MAD chose each cell's endings and arrangement. Our DFT code then relaxed all but the semiconductor's middle in r²SCAN (PAW, 480 eV). A barrier joins r²SCAN's Fermi level to the bulk's HSE06 band edges through the electrostatic potential in that middle, with spin–orbit coupling in the valence edge. It is the named face's, and the interface energy is the mean of that face's and the opposite one's. The interface energy is against the bulk semiconductor and the strained contact, whose strain energy is the learned potential's, at the chemical potentials given, which are in the middle of any range that is left free, and against the pure element for any added atoms. That with no reservoir has each cell at the potentials that favour it least, of those that the two crystals allow. A relaxation has settled once its forces are under 0.12 eV/Å and the next step promises under 0.03 eV, or once they are under 0.35 eV/Å and two steps have gained under 0.03 eV.", "check_against_measurements": {"summary": "This method failed its comparison with measurements on such contacts. Against published electron barriers of 13 contacts on GaN and AlN, it was 1.16 eV off (root mean square), though studies of n-type and p-type layers differ by more than that among themselves. Within one study, the difference between two contacts was 1.00 eV off, which is worse than the 0.42 eV of predicting none. AlGaN₂, BN, most compounds and interface energies are unchecked. That comparison came before the search was made to favour stoichiometric faces, and a rerun of most of its cases was still worse than predicting none. The calculated gaps of GaN and AlN are 3.15 and 5.61 eV, against a measured 3.43 (Liu et al., MRS Proceedings) and 6.02 (Physical Review B 82, 075208, 2010). So these values are this method's, and aren't known to be a real contact's.", "properties": {}}, "notes": ["on this polar face the barrier is rough, as the potential's slope in the semiconductor's middle is followed in a straight line to the face", "every interface is clean and at 0 K; the search lets the outer 3 to 4 Å of each crystal mix, which for a reactive metal can take up most or all of the contact, as that may be only 11 Å thick", "the search is short and can miss the lowest arrangement, and the barriers have no image lowering or band bending", "the k-mesh is shifted to leave out the zone's centre, so states at a band's very edge aren't sampled; a negative barrier means that the Fermi level lies in the band, and its size is rough", "VASP supplied the band edges' small steps from the k-mesh to the true extrema, and the spin–orbit shift", "in choosing the cells, any more or less N than a stoichiometric face has was priced at whichever end of the semiconductor's range of chemical potentials favours it least", "the search could add or remove outer atoms, so the element that meets the contact needn't be the one that usually ends this face"], "caution": "Some of these results are doubtful; see the notes after them.", "electron_barrier_eV": 2.36, "hole_barrier_eV": 0.79, "hse06_band_gap_eV": 3.15, "interface_energy_J_per_m2": 0.64, "interface_energy_with_no_reservoir_J_per_m2": 1.67, "values_are": "means over the cells", "cells_without_a_result": 0, "barrier_standard_error_eV": 0.27, "barrier_standard_error_is": "from the 0.27 eV by which such a contact's cells usually scatter", "chemical_potentials_against_the_elements_eV": {"Ga": -0.65, "N": -0.65, "Hf": -1.56, "Rh": -0.52}, "cells": [{"contact_face": "(111)", "contact_strains_percent": [-0.3, -0.3], "area_angstrom2": 26.4, "formula": "Ga26Hf7N24Rh17", "electron_barrier_eV": 2.36, "hole_barrier_eV": 0.79, "interface_energy_J_per_m2": 0.64, "rough_electron_barrier_at_the_opposite_face_eV": 0.99, "k_mesh": [6, 6, 1], "largest_force_eV_per_angstrom": 0.083, "relaxation_settled": true, "thickest_mixed_layer_angstrom": 2.7, "contact_atoms": 24, "contact_atoms_over_3.6_angstrom_from_the_semiconductors": 13, "structure_from_the_learned_potential": {"lattice_angstrom": [[4.783, 2.761, 0.0], [-4.783, 2.761, 0.0], [0.902, -1.219, 36.436]], "species": ["Hf", "Rh", "Rh", "Rh", "Ga", "Rh", "Rh", "Hf", "Ga", "Hf", "N", "Ga", "N", "N", "N", "Ga", "Ga", "N", "N", "Ga", "Ga", "Ga", "Ga", "N", "N", "N", "Ga", "Ga", "Ga", "N", "N", "N", "Ga", "Ga", "Ga", "N", "N", "N", "Ga", "Ga", "Ga", "N", "N", "N", "Ga", "Ga", "Ga", "N", "N", "N", "Ga", "Ga", "Ga", "N", "N", "N", "Ga", "Ga", "Hf", "Rh", "Rh", "Rh", "Rh", "Rh", "Rh", "Hf", "Hf", "Rh", "Rh", "Rh", "Hf", "Rh", "Rh", "Rh"], "cartesian_positions_angstrom": [[-2.47, 3.964, -15.597], [-0.12, 2.577, -15.618], [2.307, 3.994, -15.616], [-0.096, 5.351, -15.516], [1.208, 3.049, -13.591], [-3.377, 2.792, -13.092], [-1.05, 4.112, -13.101], [-0.974, 1.29, -13.469], [-1.651, 2.83, -10.86], [1.588, 2.704, -10.89], [-1.553, 0.947, -10.147], [0.022, 5.445, -10.874], [-0.029, 3.669, -10.034], [-3.219, 3.636, -9.99], [4.767, 2.755, -7.462], [-0.007, 3.678, -8.084], [-3.194, 3.666, -8.056], [1.606, 2.766, -7.478], [-1.592, 2.749, -7.463], [3.202, 3.688, -8.13], [-1.591, 2.756, -5.502], [-0.005, 0.0, -5.501], [1.599, 2.765, -5.509], [-3.188, 3.682, -4.884], [3.188, 3.68, -4.872], [0.002, 3.68, -4.88], [-3.188, 3.682, -2.917], [3.188, 3.682, -2.917], [0.0, 3.682, -2.917], [-1.594, 2.761, -2.277], [0.0, 0.0, -2.277], [1.594, 2.761, -2.277], [-1.594, 2.761, -0.32], [0.0, 0.0, -0.32], [1.594, 2.761, -0.32], [-3.188, 3.682, 0.32], [3.188, 3.682, 0.32], [0.0, 3.682, 0.32], [-3.188, 3.682, 2.277], [3.188, 3.682, 2.277], [0.0, 3.682, 2.277], [-1.594, 2.761, 2.917], [0.0, 0.0, 2.917], [1.594, 2.761, 2.917], [-1.593, 2.764, 4.873], [0.001, 0.003, 4.874], [1.595, 2.764, 4.869], [-3.187, 3.683, 5.503], [3.189, 3.684, 5.503], [-0.0, 3.684, 5.503], [0.055, 3.649, 7.461], [1.598, 0.988, 7.463], [3.131, 3.656, 7.462], [-4.783, 2.764, 8.045], [1.594, 2.764, 8.144], [-1.594, 2.764, 8.055], [-0.001, 0.006, 9.926], [-1.591, 2.765, 9.946], [1.597, 2.766, 11.738], [-0.784, 1.367, 11.793], [-0.784, 4.164, 11.793], [-3.208, 2.765, 11.792], [0.812, 4.129, 14.04], [3.17, 2.768, 14.041], [0.81, 1.405, 14.041], [-1.595, 2.773, 14.087], [0.002, 0.006, 16.315], [-2.391, 1.386, 16.314], [0.004, 2.77, 16.315], [2.394, 1.388, 16.328], [1.585, 2.782, 18.556], [-0.793, 4.149, 18.596], [-3.184, 2.766, 18.592], [-0.8, 1.397, 18.56]]}, "structure_relaxed_in_r2scan": {"lattice_angstrom": [[4.783, 2.761, 0.0], [-4.783, 2.761, 0.0], [0.939, -1.229, 36.434]], "species": ["Hf", "Rh", "Rh", "Rh", "Ga", "Rh", "Rh", "Hf", "Ga", "Hf", "N", "Ga", "N", "N", "N", "Ga", "Ga", "N", "N", "Ga", "Ga", "Ga", "Ga", "N", "N", "N", "Ga", "Ga", "Ga", "N", "N", "N", "Ga", "Ga", "Ga", "N", "N", "N", "Ga", "Ga", "Ga", "N", "N", "N", "Ga", "Ga", "Ga", "N", "N", "N", "Ga", "Ga", "Ga", "N", "N", "N", "Ga", "Ga", "Hf", "Rh", "Rh", "Rh", "Rh", "Rh", "Rh", "Hf", "Hf", "Rh", "Rh", "Rh", "Hf", "Rh", "Rh", "Rh"], "cartesian_positions_angstrom": [[-2.498, 3.973, -15.585], [-0.138, 2.616, -15.622], [2.274, 4.016, -15.613], [-0.109, 5.349, -15.503], [1.209, 3.048, -13.592], [-3.375, 2.776, -13.088], [-1.059, 4.123, -13.103], [-0.959, 1.288, -13.475], [-1.644, 2.816, -10.882], [1.587, 2.697, -10.902], [-1.563, 0.935, -10.12], [0.013, 5.448, -10.898], [-0.015, 3.663, -10.034], [-3.207, 3.642, -9.992], [4.775, 2.757, -7.461], [-0.003, 3.68, -8.092], [-3.188, 3.666, -8.063], [1.609, 2.766, -7.473], [-1.587, 2.749, -7.461], [3.206, 3.687, -8.132], [-1.59, 2.754, -5.503], [-0.004, -0.002, -5.503], [1.601, 2.764, -5.511], [-3.187, 3.681, -4.882], [3.19, 3.68, -4.87], [0.003, 3.679, -4.878], [-3.188, 3.682, -2.917], [3.188, 3.682, -2.917], [0.0, 3.682, -2.917], [-1.594, 2.761, -2.277], [0.0, 0.0, -2.277], [1.594, 2.761, -2.277], [-1.594, 2.761, -0.32], [0.0, 0.0, -0.32], [1.594, 2.761, -0.32], [-3.188, 3.682, 0.32], [3.188, 3.682, 0.32], [0.0, 3.682, 0.32], [-3.188, 3.682, 2.277], [3.188, 3.682, 2.277], [0.0, 3.682, 2.277], [-1.594, 2.761, 2.917], [0.0, 0.0, 2.917], [1.594, 2.761, 2.917], [-1.596, 2.762, 4.877], [-0.001, 0.001, 4.879], [1.593, 2.763, 4.876], [-3.19, 3.68, 5.5], [3.189, 3.685, 5.5], [-0.004, 3.684, 5.5], [0.052, 3.647, 7.465], [1.596, 0.989, 7.464], [3.126, 3.655, 7.464], [-4.786, 2.764, 8.052], [1.591, 2.764, 8.127], [-1.597, 2.764, 8.07], [-0.005, 0.004, 9.924], [-1.605, 2.764, 9.952], [1.591, 2.768, 11.75], [-0.791, 1.376, 11.8], [-0.793, 4.158, 11.8], [-3.208, 2.768, 11.801], [0.806, 4.138, 14.046], [3.171, 2.768, 14.05], [0.807, 1.401, 14.052], [-1.591, 2.77, 14.087], [0.009, 0.006, 16.319], [-2.388, 1.388, 16.315], [0.005, 2.772, 16.319], [2.398, 1.39, 16.327], [1.594, 2.786, 18.551], [-0.792, 4.15, 18.599], [-3.178, 2.769, 18.591], [-0.788, 1.393, 18.566]]}}], "notes_on_the_results": {"notes": ["in its cell the two crystals have mixed, so the interface isn't abrupt: the barrier there is that of the mixed layer found, and not of the contact's own crystal and face, and the interface energy includes the heat of that reaction, as far as this thin cell and short search let it go", "the search could add or remove atoms at the chemical potentials given, as if from a reservoir, and the interface energy includes what that gained; had the two crystals been their only source, with pure elements left over, the same cells would give 1.67 J/m², or less if those elements reacted in turn"]}, "run_times": ["structure search with the learned potential PET-MAD, 2 runs (74 to 122 atoms): 464 to 700 s each on 16 vCPUs (AMD EPYC).", "r²SCAN relaxation in our DFT code (74 atoms): 136 s on 16 vCPUs (AMD EPYC).", "r²SCAN single point in our DFT code (74 atoms): 325 s on 16 vCPUs (Intel Xeon)."]}